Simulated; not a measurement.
{"formula": "Sr2VWO6", "space_group": "C2/m", "property": "relaxed structure and formation energy", "method": {"name": "r²SCAN+U (U = 1 eV on V and 3 eV on W)", "program": "dft", "known_error": "On oxides and halides with a U in our tests, it missed measured formation enthalpies by 0.03 eV per atom and volumes by 1% on average. Its competing phases and elements may have used any of our builds. Put on one zero, their energies agreed within 0.13 meV per atom in nine of ten, but about one magnetic run in fifty ended in another state."}, "notes": ["A learned potential took the relaxation's first steps, and DFT finished it. No distortion of lower symmetry was looked for, except any that an order of spins or orbitals brings, so the crystal may be unstable against one.", "The values with spin–orbit coupling rest on a further run, with no atom moved and the spins started along c. All the others leave it out.", "The hull is built from a list of measured and predicted phases of these elements, in the same method. Most of those were relaxed by a learned potential and then loosely by DFT, which in a few left the potential's cell as it was.", "The energies of the metals with a U, and of O₂, F₂ and Cl₂, each have a shift that is fitted to measured formation enthalpies.", "A label such as O1 counts that element's sites, in the structure's order.", "The crystal's structure is within 0.1 Å of space group I4/m.", "The formation energy is relative to fcc Sr (ferromagnetic in r²SCAN, unlike the real metal; the moments lower that metal by about 8 meV per Sr atom), V's fitted energy, W's fitted energy and O₂'s fitted energy.", "Its gap is called direct or indirect in the zone of the magnetic cell, which is twice as large as the crystal's primitive cell and folds its bands.", "The formation energy isn't corrected for spin–orbit coupling.", "The gap in r²SCAN+U may be too narrow, but a U on Mo or W can also open a gap in a crystal that is really a metal.", "The magnetic orders were compared without spin–orbit coupling, which is strong on W, and can change which is lowest.", "r²SCAN+U can choose the wrong magnetic order, or give one to a crystal that really has none."], "caution": "Some of these results are doubtful; see the notes after them.", "values": {"formation_energy_eV_per_atom": -2.855, "energy_above_hull_meV_per_atom": 0, "band_gap_eV": 0.9, "gap_is_direct": false, "least_direct_gap_eV": 0.93, "density_g_per_cm3": 6.82, "volume_Å3_per_atom": 12.32, "magnetic_order": "antiferromagnetic", "kind_of_order_is_decided_in_this_method": true, "net_moment_μB_per_formula_unit": 0.0, "band_gap_with_spin_orbit_eV": 0.91, "dimensions_of_bonding": 3, "is_polar": false, "nearest_neighbours_Å": {"W–O": 1.91, "V–O": 1.97, "Sr–O": 2.63}, "neighbours": {"Sr": "12 O at 2.63 to 2.98 Å [SrO₁₂ cuboctahedron]", "V": "6 O (2 at 1.97, 2 at 1.99 and 2 at 2.05 Å) [VO₆ octahedron]", "W": "6 O (2 at 1.91, 2 at 1.99 and 2 at 2.00 Å) [WO₆ octahedron]", "O1": "1 V at 1.99 Å, 1 W at 2.00 Å (V–O–W 180°) and 4 Sr at 2.78 Å", "O2": "1 W at 1.91 Å, 1 V at 2.05 Å (W–O–V 166°) and 4 Sr (2 at 2.65 and 2 at 2.96 Å)", "O3": "1 V at 1.97 Å, 1 W at 1.99 Å (V–O–W 166°) and 4 Sr (2 at 2.63 and 2 at 2.98 Å)"}, "shortest_distances_of_other_pairs_Å": {"Sr–V": 3.41, "Sr–W": 3.42, "V–W": 3.93, "Sr–Sr": 3.93}, "lowest_mixture_of_other_formulas": [{"formula": "Sr3V2O8", "space_group": "R-3m", "share_of_atoms": 0.65, "formation_energy_eV_per_atom": -3.057, "structure_is_from": "the Materials Project"}, {"formula": "SrWO4", "space_group": "I4_1/a", "share_of_atoms": 0.3, "formation_energy_eV_per_atom": -2.828, "structure_is_from": "the Materials Project"}, {"formula": "W", "share_of_atoms": 0.05}], "energy_above_that_mixture_meV_per_atom": -19}, "structure": {"cell": {"a": 7.858, "b": 7.977, "c": 5.561, "beta": 135.04}, "sites": [["Sr", "4g", 0, 0.2512, 0], ["V", "2c", 0, 0, 0.5], ["W", "2d", 0, 0.5, 0.5], ["O", "4h", 0, 0.2497, 0.5], ["O", "4i", 0.2294, 0, 0.4409], ["O", "4i", 0.2794, 0, 0.998]], "relaxed_in": "r²SCAN+U (U = 1 eV on V and 3 eV on W)", "before_relaxation": {"source": "a calculated one from the Alexandria database", "space_group": "C2/m", "cell": {"a": 9.792, "b": 5.677, "c": 5.709, "beta": 125.21}, "sites": [["Sr", "4i", 0.2508, 0, 0.7576], ["V", "2a", 0, 0, 0], ["W", "2d", 0, 0.5, 0.5], ["O", "4i", 0.2594, 0, 0.3159], ["O", "8j", 0.0311, 0.2494, 0.7829]]}}, "notes_on_the_results": {"notes": ["Through its 12 O, Sr shares faces with 6 Sr, 4 V and 4 W, and corners with 12 Sr. Through its 6 O, V shares faces with 8 Sr, and corners with 6 W. Through its 6 O, W shares faces with 8 Sr, and corners with 6 V.", "Another structure of this formula, one from the Materials Project in space group Fm-3m, lies 1 meV per atom below the crystal, which counts as a tie, and its volume is about 2% larger.", "The lowest calculated mixture of competing phases rests on the fitted energy of W, with which that metal's compounds are usually off by 0.1 eV for each of its atoms, and seldom by over 0.3. Alloys and other metal-rich compounds of W are left out in r²SCAN+U, and one of them might lower the mixture.", "Occupations of the d shells' natural orbitals, out of 1 for each spin, with U = 1 eV on V and 3 eV on W: V, majority 0.96, 0.95, 0.28, 0.26, 0.20 and minority 0.22, 0.19, 0.15, 0.09, 0.08; W, majority 0.90, 0.38, 0.36, 0.35 × 2 and minority 0.36, 0.35, 0.31, 0.28, 0.26.", "The electrons with a U may settle in several states, and this is the lowest that a search found in this cell."]}, "run_times": {"relaxation_and_ground_state": ["The learned potential PET-OMat, first guess at the structure, which DFT may not use (10 atoms): 8 s on 4 vCPUs (AMD EPYC).", "r²SCAN+U single point, 12 runs: from 7 s (10 atoms, 160 k-points, spin-polarised, light settings) to 17 s (10 atoms, 4×4×4 k-mesh, spin-polarised) on 4 vCPUs (AMD EPYC), summing to 2.6 min.", "r²SCAN+U single point, 10 runs (spin-polarised): from 5 s (20 atoms, 72 k-points, light settings) to 17 s (20 atoms, 80 k-points, light settings) on 16 vCPUs (AMD EPYC), summing to 1.9 min.", "r²SCAN+U search for the lowest filling of the orbitals, 3 runs (spin-polarised, light settings): from 14 s (20 atoms, 12 k-points) to 1.8 min (10 atoms, 3×3×3 k-mesh) on 4 vCPUs (AMD EPYC), summing to 3.1 min.", "r²SCAN+U relaxation, 5 runs (spin-polarised): from 17 s (10 atoms, 5×5×5 k-mesh, 10 steps) to 62 s (20 atoms, 72 k-points, 9 steps) on 16 vCPUs (AMD EPYC), summing to 3.4 min.", "r²SCAN+U single point with band energies, 4 runs (20 atoms, spin-polarised): from 13 s (60 k-points, bands at 13 k-points) to 39 s (150 k-points, bands at 276 k-points) on 16 vCPUs (AMD EPYC), summing to 1.8 min.", "r²SCAN+U+SOC single point with band energies (20 atoms, 60 k-points, bands at 13 k-points): 44 s on 16 vCPUs (AMD EPYC).", "Together these used 2.5 vCPU-hours."]}}